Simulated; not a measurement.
{"material": "amorphous SiO₂/largely crystalline HfO₂ with an oxide layer of 50% B and 50% Zr", "family": "dipole layers between amorphous silica and largely crystalline hafnia", "design": {"dopant": "B", "codopant": "Zr", "share": 50}, "added_cations_1e14_per_cm2": {"B": 3.63, "Zr": 3.63}, "method": "Learned potentials made this structure. NEP89 quenched the two films, and PET-MAD relaxed them, and then, with every mass set to 25 u, melted the middle of the stack at 5000 K, held it at 3200 K for 4.5 ps, cooled it to 1400 K in 9 ps and then to 100 K, and relaxed it. r²SCAN at 500 eV (PAW, Γ point, dipole correction) then relaxed it for up to 12 steps, towards 0.12 eV/Å. Atoms tagged 0 stayed where the potentials put them, and those tagged 2 moved as one body. The undoped stacks' and crystalline oxides' values were calculated beforehand in the DFT code, with the same PAW files. A threshold shift is the vacuum step of a blank, which is the same stack with a layer of HfO₂, less this stack's.", "check_against_measurements": "This method missed its check: for six elements, differences between mean shifts were 0.32 V off, where 0.25 was allowed and predicting no change gives 0.44. That supports a large change's direction, and not its size. The other quantities are unchecked. No measured shift was compared for B. No measured shift was compared for Zr.", "limits": "There is no silicon channel, gate metal or fixed charge, and the layer was put at the interface by hand. The potentials have no explicit long-range electrostatics. PET-MAD's energies favour large dipoles more than r²SCAN's do, so it probably exaggerates differences between layers. The slab's free faces can set its gap. The melt's height is fixed by an assumed volume for each oxide, which the added thickness mostly repeats.", "note": "This is one small glass. Its step scatters from glass to glass by 0.6 to 1.2 V, depending on the layer, so only the mean of many is a prediction. A state's shares are as the DFT code divides it among the atoms, and another division would give other shares.", "zero_of_the_shifts": "The blank only adds HfO₂ to HfO₂, which should shift nothing, yet its vacuum step lies 0.26 ± 0.05 V from that of the stack with no layer, for an unknown cause. So the zero of these shifts is unsure by about that much, and those from the blank were mostly more negative than the measured ones. This layer's mean shift is negative from the blank and positive from the stack with no layer, so the calculation doesn't show which way it moves a threshold.", "threshold_shift_of_all_cells_V": {"mean": -0.126, "standard_error": 0.064, "cells": 127, "mean_from_the_stack_with_no_layer": 0.138}, "r2SCAN": {"vacuum_step_hafnia_less_silica_eV": -0.904, "slab_gap_eV": 3.902, "highest_filled_state_shares": {"Si": 0.0, "O": 0.96, "Hf": 0.04, "B": 0.0, "Zr": 0.0}, "lowest_empty_state_shares": {"Si": 0.02, "O": 0.33, "Hf": 0.02, "B": 0.03, "Zr": 0.61}, "threshold_shift_V": -1.009, "largest_force_left_eV_per_angstrom": 0.114, "dopants": {"B": {"effective_coordination_number": 2.94, "oxygen_bond_angstrom": 1.375, "share_of_its_oxygens_on_Si": 0.08, "share_of_its_oxygens_on_Hf": 0.5}, "Zr": {"effective_coordination_number": 4.46, "oxygen_bond_angstrom": 2.03, "share_of_its_oxygens_on_Si": 0.19, "share_of_its_oxygens_on_Hf": 0.5}}, "Si_O_Si_bridges": 45, "oxygens_on_one_Si": 6, "O_O_bonds": 0}, "structure_from_the_learned_potentials": {"cell_angstrom": [10.5, 10.5, 29.0], "elements": "Si Si O O O O Si Si O Si Si Si O O Si O O O O O Si Si Si O Si Si O O Si Si O Si O O O O O Si Si O O O O O O O O O O O Si O Si O O O Si O O O Si O O O O O O O O Si Si O O O O O O O O Hf Hf O Hf Hf O O Hf O O Hf Hf O O O Hf O O O O O O O Hf O O Hf Hf Hf Hf O O Hf Hf O O O Hf Hf O O O O O O Hf O O Hf Hf O O O O Hf O O Hf O O O Hf O Hf O O B O O B O O Zr O O O O O B O Zr B O Zr O Zr O", "tags": "0101000101110111110101010110000011101111000110111011010110100001100110101222221122222221122112121212111111122221122122211121221212122111112211111111111111111111111111", "positions_angstrom": [[0.085, 1.847, 6.301], [1.01, 8.08, 9.281], [5.733, 1.923, 8.964], [9.18, 3.091, 12.102], [9.48, 2.924, 5.67], [9.494, 8.159, 6.241], [8.336, 3.964, 6.297], [1.207, 8.354, 12.299], [6.788, 7.422, 6.012], [9.05, 2.51, 13.609], [6.852, 1.996, 10.11], [5.937, 8.394, 13.391], [6.843, 3.628, 5.722], [3.646, 5.96, 10.697], [4.893, 6.98, 10.862], [10.498, 6.087, 16.462], [6.156, 5.99, 10.922], [7.462, 7.887, 13.247], [8.656, 5.58, 6.193], [8.385, 10.113, 12.349], [0.212, 9.227, 6.592], [9.551, 4.36, 11.124], [4.4, 2.756, 8.569], [6.953, 4.857, 13.142], [8.275, 7.118, 6.673], [8.812, 6.878, 9.7], [1.225, 8.768, 10.727], [4.267, 8.167, 5.23], [3.259, 9.254, 5.98], [3.869, 7.798, 8.349], [1.657, 8.867, 5.869], [5.261, 3.991, 5.984], [2.152, 4.258, 11.923], [8.539, 5.427, 10.38], [1.874, 6.896, 12.548], [4.216, 2.88, 5.358], [5.976, 10.077, 13.492], [7.089, 0.505, 12.647], [6.243, 4.584, 11.738], [3.591, 3.384, 9.82], [1.594, 2.156, 5.752], [10.28, 0.24, 6.105], [2.362, 7.375, 8.776], [4.84, 7.994, 9.621], [2.059, 9.448, 13.109], [8.092, 7.309, 8.294], [8.323, 1.676, 9.514], [9.775, 2.518, 16.571], [6.883, 3.469, 10.766], [3.715, 9.208, 7.551], [3.505, 4.382, 11.092], [8.405, 8.026, 10.774], [5.203, 6.975, 5.909], [4.748, 4.049, 12.077], [8.313, 3.641, 7.878], [10.146, 8.239, 12.788], [8.655, 8.519, 12.287], [0.012, 2.103, 7.903], [10.406, 6.908, 9.407], [4.516, 6.73, 7.349], [3.172, 1.799, 6.029], [5.078, 5.465, 5.284], [3.427, 1.845, 7.64], [10.376, 5.365, 12.054], [10.172, 3.594, 9.85], [3.462, 0.288, 5.473], [4.916, 3.97, 7.596], [7.517, 1.767, 13.577], [6.42, 0.941, 11.26], [9.313, 2.744, 8.771], [1.322, 5.384, 12.774], [0.502, 9.185, 8.211], [2.82, 7.714, 15.189], [4.347, 4.312, 21.957], [1.87, 2.556, 23.715], [4.679, 6.061, 23.769], [9.929, 2.554, 23.769], [1.87, 6.059, 23.716], [0.565, 2.618, 20.0], [0.477, 4.065, 15.886], [3.236, 9.558, 22.242], [7.119, 9.56, 23.714], [5.824, 7.807, 23.343], [0.572, 4.304, 23.344], [4.346, 0.809, 21.958], [1.819, 7.809, 21.756], [0.572, 7.805, 23.343], [5.651, 4.358, 18.004], [7.998, 0.268, 16.084], [0.575, 0.804, 23.345], [8.487, 9.557, 22.242], [0.281, 7.962, 18.349], [3.087, 6.049, 20.091], [9.599, 0.806, 21.957], [1.781, 4.32, 19.654], [7.069, 7.805, 21.756], [0.166, 0.766, 18.202], [1.87, 9.557, 23.715], [2.398, 9.556, 20.057], [7.121, 6.06, 23.716], [9.182, 3.894, 14.547], [2.794, 7.399, 17.893], [9.63, 6.087, 18.477], [3.15, 4.339, 18.16], [3.03, 2.52, 20.011], [1.799, 7.657, 19.64], [9.669, 2.654, 18.583], [3.235, 6.061, 22.242], [5.822, 0.807, 23.344], [4.678, 9.558, 23.769], [7.117, 2.557, 23.714], [4.44, 2.726, 18.36], [6.716, 0.676, 19.757], [9.93, 6.055, 23.767], [1.819, 4.308, 21.759], [5.608, 9.546, 19.677], [8.486, 2.555, 22.243], [8.486, 6.056, 22.242], [4.676, 2.561, 23.77], [3.322, 0.82, 18.155], [4.625, 10.287, 16.336], [5.025, 8.069, 14.686], [9.597, 4.303, 21.958], [8.231, 2.399, 19.998], [3.236, 2.56, 22.242], [7.069, 0.807, 21.758], [8.122, 9.639, 20.09], [5.821, 4.309, 23.345], [9.922, 0.506, 16.04], [7.066, 4.309, 21.759], [8.424, 4.388, 18.229], [1.819, 0.81, 21.757], [9.597, 7.806, 21.955], [6.844, 7.968, 19.638], [1.273, 5.007, 14.305], [8.291, 6.101, 20.129], [6.894, 4.385, 19.623], [0.536, 5.972, 19.91], [4.348, 7.81, 21.955], [9.929, 9.555, 23.769], [1.726, 0.892, 19.561], [10.495, 9.147, 15.655], [4.39, 6.045, 18.146], [5.691, 2.629, 19.969], [4.986, 7.946, 12.167], [3.196, 2.232, 15.455], [4.302, 2.435, 16.243], [10.037, 1.396, 14.191], [4.071, 7.153, 15.333], [1.995, 2.797, 15.752], [0.463, 4.236, 18.037], [3.305, 9.805, 14.594], [5.88, 7.556, 17.649], [5.748, 6.159, 19.758], [7.316, 6.496, 15.983], [6.727, 3.124, 15.719], [6.203, 1.39, 17.892], [3.46, 0.015, 17.052], [3.335, 1.287, 14.437], [1.115, 7.801, 16.481], [7.089, 7.202, 17.11], [2.334, 10.006, 16.42], [7.372, 4.758, 15.053], [8.136, 7.52, 17.963], [6.238, 1.218, 15.968], [4.408, 6.072, 15.998]]}, "structure_after_r2SCAN": {"cell_angstrom": [10.5, 10.5, 29.0], "elements": "Si Si O O O O Si Si O Si Si Si O O Si O O O O O Si Si Si O Si Si O O Si Si O Si O O O O O Si Si O O O O O O O O O O O Si O Si O O O Si O O O Si O O O O O O O O Si Si O O O O O O O O Hf Hf O Hf Hf O O Hf O O Hf Hf O O O Hf O O O O O O O Hf O O Hf Hf Hf Hf O O Hf Hf O O O Hf Hf O O O O O O Hf O O Hf Hf O O O O Hf O O Hf O O O Hf O Hf O O B O O B O O Zr O O O O O B O Zr B O Zr O Zr O", "tags": "0101000101110111110101010110000011101111000110111011010110100001100110101222221122222221122112121212111111122221122122211121221212122111112211111111111111111111111111", "positions_angstrom": [[0.085, 1.847, 6.301], [1.015, 8.085, 9.292], [5.733, 1.923, 8.964], [9.183, 3.142, 12.147], [9.48, 2.924, 5.67], [9.494, 8.159, 6.241], [8.336, 3.964, 6.297], [1.218, 8.366, 12.329], [6.788, 7.422, 6.012], [9.05, 2.597, 13.668], [6.848, 2.019, 10.121], [5.928, 8.448, 13.404], [6.843, 3.628, 5.722], [3.645, 5.983, 10.72], [4.891, 7.007, 10.884], [10.556, 6.195, 16.542], [6.152, 6.017, 10.962], [7.452, 7.922, 13.256], [8.656, 5.58, 6.193], [8.397, 10.143, 12.359], [0.212, 9.227, 6.592], [9.549, 4.382, 11.129], [4.4, 2.756, 8.569], [6.942, 4.87, 13.171], [8.275, 7.118, 6.673], [8.816, 6.894, 9.706], [1.247, 8.758, 10.746], [4.267, 8.167, 5.23], [3.259, 9.254, 5.98], [3.869, 7.798, 8.349], [1.657, 8.867, 5.869], [5.261, 3.991, 5.984], [2.151, 4.275, 11.94], [8.536, 5.44, 10.372], [1.876, 6.909, 12.604], [4.216, 2.88, 5.358], [5.997, 10.122, 13.51], [7.115, 0.549, 12.678], [6.234, 4.602, 11.764], [3.602, 3.405, 9.821], [1.594, 2.156, 5.752], [10.28, 0.24, 6.105], [2.362, 7.375, 8.776], [4.837, 8.0, 9.622], [2.075, 9.46, 13.146], [8.092, 7.309, 8.294], [8.318, 1.687, 9.52], [9.752, 2.647, 16.667], [6.878, 3.497, 10.776], [3.715, 9.208, 7.551], [3.501, 4.401, 11.101], [8.419, 8.042, 10.785], [5.203, 6.975, 5.909], [4.738, 4.066, 12.091], [8.313, 3.641, 7.878], [10.151, 8.271, 12.806], [8.656, 8.545, 12.3], [0.012, 2.103, 7.903], [10.409, 6.918, 9.412], [4.516, 6.73, 7.349], [3.172, 1.799, 6.029], [5.078, 5.465, 5.284], [3.427, 1.845, 7.64], [10.387, 5.402, 12.03], [10.157, 3.591, 9.863], [3.462, 0.288, 5.473], [4.916, 3.97, 7.596], [7.544, 1.804, 13.618], [6.434, 0.986, 11.298], [9.313, 2.744, 8.771], [1.313, 5.395, 12.79], [0.502, 9.185, 8.211], [2.837, 7.787, 15.292], [4.414, 4.428, 22.057], [1.937, 2.673, 23.814], [4.746, 6.178, 23.868], [9.996, 2.671, 23.869], [1.937, 6.175, 23.815], [0.63, 2.725, 20.106], [0.455, 4.168, 15.965], [3.303, 9.675, 22.341], [7.186, 9.676, 23.813], [5.891, 7.924, 23.443], [0.639, 4.42, 23.444], [4.413, 0.926, 22.058], [1.886, 7.926, 21.856], [0.638, 7.922, 23.443], [5.704, 4.463, 18.096], [8.05, 0.363, 16.169], [0.642, 0.921, 23.444], [8.554, 9.674, 22.341], [0.321, 8.082, 18.461], [3.146, 6.162, 20.186], [9.666, 0.922, 22.056], [1.832, 4.429, 19.749], [7.136, 7.921, 21.856], [0.234, 0.901, 18.27], [1.937, 9.673, 23.814], [2.455, 9.668, 20.146], [7.188, 6.177, 23.816], [9.132, 3.977, 14.607], [2.827, 7.486, 17.991], [9.683, 6.193, 18.58], [3.202, 4.438, 18.258], [3.098, 2.624, 20.099], [1.85, 7.767, 19.738], [9.734, 2.764, 18.69], [3.302, 6.177, 22.342], [5.888, 0.924, 23.444], [4.745, 9.674, 23.868], [7.184, 2.673, 23.813], [4.492, 2.83, 18.446], [6.778, 0.772, 19.858], [9.996, 6.172, 23.866], [1.886, 4.424, 21.858], [5.676, 9.65, 19.794], [8.553, 2.671, 22.342], [8.553, 6.172, 22.341], [4.743, 2.678, 23.87], [3.374, 0.909, 18.234], [4.651, 10.368, 16.392], [5.022, 8.119, 14.702], [9.664, 4.42, 22.058], [8.3, 2.513, 20.104], [3.303, 2.676, 22.341], [7.136, 0.924, 21.857], [8.195, 9.75, 20.165], [5.888, 4.426, 23.445], [9.964, 0.634, 16.131], [7.133, 4.426, 21.858], [8.472, 4.5, 18.348], [1.886, 0.926, 21.856], [9.664, 7.923, 22.054], [6.914, 8.068, 19.734], [1.226, 5.001, 14.318], [8.356, 6.238, 20.226], [6.943, 4.49, 19.722], [0.595, 6.08, 20.012], [4.414, 7.926, 22.055], [9.996, 9.672, 23.868], [1.796, 1.004, 19.658], [10.556, 9.28, 15.719], [4.435, 6.146, 18.249], [5.75, 2.733, 20.055], [4.985, 7.995, 12.174], [3.164, 2.311, 15.589], [4.306, 2.503, 16.329], [10.063, 1.52, 14.284], [4.092, 7.235, 15.411], [1.978, 2.895, 15.916], [0.504, 4.345, 18.139], [3.264, 9.88, 14.666], [5.926, 7.657, 17.74], [5.804, 6.266, 19.856], [7.347, 6.575, 16.063], [6.706, 3.188, 15.757], [6.254, 1.469, 17.98], [3.506, 0.086, 17.143], [3.234, 1.351, 14.571], [1.145, 7.931, 16.593], [7.128, 7.285, 17.193], [2.37, 10.052, 16.548], [7.313, 4.839, 15.106], [8.186, 7.604, 18.035], [6.271, 1.278, 16.064], [4.453, 6.169, 16.094]]}, "run_times": ["melt and quench of 2 cells with the learned potential PET-MAD, 64 runs (166 atoms): 2,030 to 6,661 s each on 4 vCPUs (AMD EPYC, Intel Xeon).", "r²SCAN relaxation, 127 runs (166 atoms): 93 to 760 s each on 16 vCPUs (AMD EPYC, Intel Xeon).", "HSE06 single point, 4 runs (166 atoms): 392 to 608 s each on 16 vCPUs (AMD EPYC)."]}